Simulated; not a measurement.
{"formula": "RbYTe2", "space_group": "P6_3/mmc", "property": "refractive index and optical absorption", "method": {"name": "r²SCAN+rVV10 by independent particles, moved to HSE06's gap, without excitons, local fields, phonons or spin–orbit coupling", "program": "dft", "known_error": "In our tests on 54 crystals with direct gaps over 1.2 eV, it missed the refractive index measured below the gap by 3% on average, while Abbe numbers were about a quarter too high, and absorption near the edge was often only half the measured."}, "notes": ["If p, d or f levels of Te form a band edge, spin–orbit coupling mixes them, which can brighten a weak or forbidden transition, though not one that parity forbids.", "The onsets share the error of HSE06's gap. In our tests on 150 semiconductors to which it gave 1 to 4 eV, HSE06 missed the measured gap by 0.3 eV on average, and was up to about 1 eV too narrow in ionic ones.", "Coordinates of k are in the reciprocal axes of the conventional cell.", "The remaining notes are on the crystal's structure and ground state.", "The gap in r²SCAN+rVV10 is typically 20 to 30% too narrow, by our tests.", "With spin–orbit coupling a gap in r²SCAN+rVV10 is usually too narrow, so it needn't be nearer the real one than the gap without."], "caution": "Some of these results are doubtful; see the notes after them.", "structure": {"cell": {"a": 4.48, "c": 16.929}, "sites": [["Rb", "2c", "1/3", "2/3", 0.25], ["Y", "2a", 0, 0, 0], ["Te", "4f", "1/3", "2/3", 0.6009]], "relaxed_in": "r²SCAN+rVV10", "starting_structure": "a calculated one from the Materials Project"}, "values": {"refractive_index_at_long_wavelengths": 2.44, "electronic_permittivity": 5.96, "refractive_index_at_589_nm": 2.71, "refractive_index_at_589_nm_by_polarisation": {"across c": 2.77, "along c": 2.56}, "birefringence_at_long_wavelengths": 0.123, "birefringence_at_589_nm": 0.212, "abbe_number": null, "onset_of_direct_absorption_at_1_per_μm_eV": 2.94, "onset_above_band_gap_eV": 0.9, "onset_of_direct_absorption_at_10_per_μm_eV": 3.04, "direct_absorption_at_589_nm_per_μm": 0, "efficiency_of_an_ideal_solar_cell_0.5_μm_thick_by_direct_absorption_percent": 3.5}, "ground_state": {"method": "r²SCAN+rVV10", "program": "dft", "energy_above_hull_meV_per_atom": 0, "magnetic_order": "none"}, "notes_on_the_results": {"notes": ["Every transition is moved up by 0.45 eV, which makes the least direct gap 2.91 eV, as in HSE06. The band gap in HSE06 is 2.04 eV, and without phonons nothing is absorbed between the two.", "The transition across r²SCAN+rVV10's least direct gap, at a point near k = (0.26, 0, 0), is weak: its Kane energy 2|p|²/m is 0.44 eV, as a mean over polarisations (0.00 across c and 1.3 along c). The first transition at that point whose mean Kane energy is 1 eV or more lies 0.15 eV higher.", "The polarisations' onsets lie close together: their spread, from where one reaches 1 per μm to where all do, is 0.07 eV.", "Up to 10 eV, the mean ε₂, smoothed, has peaks of 11 at 3.3 eV, 8.9 at 5.3 eV, 7.7 at 6.4 eV and 6.1 at 7.4 eV.", "The mean index rises by 0.2995 from 656 to 486 nm, for an Abbe number of 5.7, which doesn't count, since with phonons the crystal would absorb some of that light across its indirect gap.", "Sunlight (AM1.5G) offers 13.8 mA/cm² above the band gap of 2.04 eV, of which a film 500 nm thick on a mirror, with no reflection at its front, absorbs 2.2 by direct transitions. With only the radiative loss of a perfect absorber with that gap, a film's efficiency would be 3.5%. With so indirect a gap a real film also absorbs with a phonon's help, as silicon does, and could be far more efficient.", "Spin–orbit coupling, which is left out, narrows the least direct gap by 0.28 eV, and may move the onsets by as much. A solar cell's efficiency could be far from this one."]}, "run_times": {"this_property": ["HSE06 single point with band energies (8 atoms, 50 k-points, bands at 3 k-points): 18 s on 16 vCPUs (AMD EPYC).", "r²SCAN+rVV10 single point with independent-particle optics, 2 runs (8 atoms, 98 k-points): 18 s (1 k-point for the optics, 28 empty bands) and 3.0 min (61 empty bands) on 4 vCPUs (AMD EPYC).", "Together these used 18 vCPU-minutes."]}}